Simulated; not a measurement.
{"formula": "Ba2SrReO6", "space_group": "R-3", "property": "magnetic ordering temperature, exchange couplings and magnons", "method": {"name": "r²SCAN fit to collinear orders' energies, with a classical Monte Carlo", "program": "The DFT code and UppASD 6.0.2", "known_error": "On insulators in our tests, it came within a quarter of the measured ordering temperature for 8 of 17, and was mostly too high."}, "notes": ["These values belong to the calculated collinear order, which may well not be the real one, and another order would have others.", "The couplings are from the energies of collinear orders, with the relaxed crystal held. 12 runs were made, in cells of up to 40 atoms. The k-meshes have 32 to 75 points.", "The Curie–Weiss temperature is much rougher than an ordering temperature, and can have the wrong sign where couplings compete.", "A coupling's neighbours are the number of such pairs that an atom of its first site has, on average.", "With the same couplings, quantum spins S would have mean-field and Curie–Weiss temperatures (S + 1)/S times as large as these classical ones.", "The values leave out spin–orbit coupling.", "The remaining notes are on the crystal's structure and ground state.", "The ground state's two gaps alone don't show whether spin–orbit coupling has inverted the bands.", "The magnetic orders were compared without spin–orbit coupling, which is strong on Re, and can change which is lowest.", "r²SCAN can choose the wrong magnetic order, or give one to a crystal that really has none."], "caution": "Some of these results are doubtful; see the notes after them.", "values": {"curie_temperature_K": 42, "mean_field_temperature_K": 72, "curie_weiss_temperature_K": 72, "model_keeps_the_order": true, "magnon_bandwidth_meV": 77, "mean_spins_with_what_they_induce_μB": {"Re": 1.0}, "chief_couplings": [{"pair": "Re–Re", "distance_Å": 5.99, "neighbours": 6, "J_meV": 2.97}, {"pair": "Re–Re", "distance_Å": 6.12, "neighbours": 6, "J_meV": 1.86}, {"pair": "Re–Re", "distance_Å": 8.56, "neighbours": 6, "J_meV": -1.73}]}, "structure": {"cell": {"a": 6.116, "c": 14.533}, "sites": [["Ba", "6c", 0, 0, 0.2523], ["Sr", "3a", 0, 0, 0], ["Re", "3b", 0, 0, 0.5], ["O", "18f", 0.0415, 0.4635, 0.2414]], "relaxed_in": "r²SCAN", "starting_structure": "a calculated one from the Open Quantum Materials Database"}, "ground_state": {"method": "r²SCAN", "program": "dft", "energy_above_hull_meV_per_atom": 0, "magnetic_order": "ferromagnetic"}, "notes_on_the_results": {"notes": ["They are fitted to E = −Σ J e·e over pairs of unit vectors, so a positive J favours parallel spins. There are 3 couplings, out to 8.6 Å, which take in those of longer bonds. The fit misses the energies by 0.34 meV per spin, where those energies span 20 meV per spin. So large a misfit could hide weak couplings that matter, so the results are rough.", "All of one atom's couplings add up to: Re +18.6 meV.", "In the model this order is stable against every small turn, so no spiral, canting or other order lies lower.", "The order's stiffness depends on distant couplings, which stand in for all longer ones, so the Monte Carlo's figure is rough. Couplings that oppose this order cancel 36% of those that favour it. The Monte Carlo's figure is sensitive to errors in that share.", "The magnons are from linear spin-wave theory without anisotropy, and the stiffness D of ħω = Dq² is 87 meV Å², the geometric mean of three principal values that run from 61 to 170. That is an exchange stiffness A of 0.22 pJ/m. But the long waves depend too much on distant couplings for that to be given as a value.", "The remaining notes are on the crystal's structure and ground state.", "Without a U, the gap in r²SCAN of a compound with moments on an open d shell can be several times too narrow."]}, "run_times": {"this_property": ["r²SCAN single point, 12 runs (spin-polarised): from 6 s (20 atoms, 64 k-points) to 62 s (20 atoms, 60 k-points) on 16 vCPUs (Intel Xeon), summing to 6.2 min.", "UppASD, classical Heisenberg Monte Carlo temperature scan with the model's ground state and spin waves (1 spin and 9 couplings per cell, supercells of some thousands of spins): 26 s on 16 vCPUs (AMD EPYC).", "Together these used 1.8 vCPU-hours."]}}